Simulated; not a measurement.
{"formula": "ZrSi2", "space_group": "Cmcm", "property": "the elastic constants, and the bulk, shear and Young's moduli", "method": {"name": "small strains, starting from the crystal as relaxed in r²SCAN", "program": "VASP 6.6.1", "run_in": "r²SCAN", "as_run": ["VASP strained the relaxed crystal, in r²SCAN."], "in_general": "The cell is strained slightly along each independent direction, its atoms are relaxed, and the elastic constants are read from the stresses, in the ground state's own method and magnetic order. The moduli are Hill's means for a dense polycrystal at 0 K. They say how a perfect crystal gives at first, and nothing of when it yields or breaks. Our DFT code, VASP or ABINIT gives the forces and stresses, and our own scripts fit the constants to them. Outside our DFT code they also relax the atoms, and they correct VASP's stress for its cutoff."}, "notes": ["VASP strained the relaxed crystal, in r²SCAN."], "values": {"bulk_modulus_in_GPa": 131, "shear_modulus_in_GPa": 101, "Young's_modulus_in_GPa": 240}, "structure": {"cell": {"a": 3.688, "b": 14.885, "c": 3.663}, "sites": [["Zr", "4c", 0, 0.1061, 0.25], ["Si", "4c", 0, 0.4484, 0.25], ["Si", "4c", 0, 0.7497, 0.25]], "relaxed_in": "r²SCAN", "starting_structure": "a measured one from the Crystallography Open Database"}, "notes_on_the_results": {"notes": ["Elastic constants in GPa (atoms relaxed under strains of about 2%, x along a and y in the plane of a and b): C₁₁ = 249, C₁₂ = 77.0, C₁₃ = 87.0, C₂₂ = 188, C₂₃ = 68.0, C₃₃ = 298, C₄₄ = 110, C₅₅ = 125, C₆₆ = 114.", "A polycrystal, by Hill's mean: bulk modulus 131 GPa, shear modulus 101 GPa, Young's modulus 240 GPa, Poisson's ratio 0.19."]}, "run_times": {"this_calculation": ["The learned potential PET-OMat, finite-difference Hessian to precondition DFT's relaxation, 6 runs (6 atoms): 9 to 10 s each on 4 vCPUs (Intel Xeon), summing to 59 s.", "VASP, r²SCAN relaxation in a fixed cell for the elastic constants, 6 runs (6 atoms, 6,156 k-points, 3 steps): 28 to 44 min each on 32 vCPUs, summing to 3.4 h.", "Together these used 108 vCPU-hours."]}}